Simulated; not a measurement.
{"formula": "Au2B2SeS3", "space_group": "C2", "property": "Pockels effect", "method": {"name": "r²SCAN perturbation theory for χ⁽²⁾, the Raman tensors, the Born charges and the vibrations at Γ, in a clamped cell at 0 K and at low optical frequency", "program": "The DFT code, with our own scripts for combining those by Veithen, Gonze and Ghosez's formula", "known_error": "In our tests of χ⁽²⁾, from which the electrons' part follows, on 17 crystals with gaps over 1.5 eV in r²SCAN, a main entry was typically 15% from the one measured with infrared light and at worst 3 times it, in NaNO₂, and small entries were far rougher."}, "notes": ["The electrons' response keeps r²SCAN's own gap, which is about 1.8 eV on its k-mesh, though a mesh can miss the band edges. The electrons' part of r doesn't rest on the vibrations, and is given for its own best directions.", "Here x lies along a, and z is normal to a and b.", "The values leave out spin–orbit coupling.", "The remaining notes are on the crystal's structure and ground state.", "The gap in r²SCAN is typically 20 to 30% too narrow, by our tests.", "With spin–orbit coupling a gap in r²SCAN is usually too narrow, so it needn't be nearer the real one than the gap without."], "caution": "The crystal's structure or ground state is in some doubt; see the notes after the results.", "structure": {"cell": {"a": 10.581, "b": 5.369, "c": 5.576, "beta": 122.32}, "sites": [["Au", "4c", 0.1214, 0, 0.8038], ["B", "4c", 0.1324, 0.5211, 0.3888], ["Se", "2a", 0, 0.7155, 0], ["S", "2b", 0, 0.3689, 0.5], ["S", "4c", 0.2295, 0.2528, 0.3184]], "relaxed_in": "r²SCAN", "starting_structure": "a guess, made by putting other elements into a known structure and scaling its cell"}, "values": {"largest_r_pm_per_V": null, "largest_n3r_pm_per_V": null, "largest_n3r_over_the_permittivity_along_the_field_pm_per_V": null, "largest_electrons_part_pm_per_V": 2.4, "refractive_indices_for_light_polarised": {"at θ = 36° from z and φ = 0° from x": 2.887, "along b": 3.079, "at θ = 54° from z and φ = 180° from x": 3.241}}, "ground_state": {"method": "r²SCAN", "program": "dft", "energy_above_hull_meV_per_atom": 252, "magnetic_order": "none"}, "notes_on_the_results": {"notes": ["No r is given. A vibration at Γ is imaginary, at 24i cm⁻¹, so in r²SCAN the crystal would distort, unless zero-point motion or heat holds it. The ions' response is given only at a minimum. That vibration's kinetic energy is 73% Au, 13% Se and 11% S. Moving the atoms along the vibration at 24i cm⁻¹ would lower the space group to P1.", "The remaining notes are on the crystal's structure and ground state.", "The crystal's relaxation moved far from the starting structure.", "Started from a learned potential's guess instead, DFT relaxes the crystal into another form, with space group C2 and 16.65 Å³ per atom, which is 5 meV per atom lower, and which the energy above the hull doesn't count."]}, "run_times": {"this_property": ["r²SCAN DFPT Raman tensors and χ⁽²⁾ with their ground state (8 atoms, 100 k-points, 7×7×7 k-mesh for the density and further k-points of its own for the field's response): 3.3 min on 16 vCPUs (Intel Xeon).", "r²SCAN DFPT Γ-point phonons, permittivity and Born charges with their ground state (8 atoms, 120 k-points, 294-point k-mesh for the density and further k-points of its own for the field's response): 76 s on 16 vCPUs (Intel Xeon).", "r²SCAN DFPT Γ-point phonons with their ground state (8 atoms, 432 k-points): 73 s on 16 vCPUs (Intel Xeon).", "Together these used 92 vCPU-minutes."]}}